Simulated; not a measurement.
{"material": "amorphous Si₅₃H₄₇ at 1.778 g/cm³", "family": "covalent amorphous films", "design": {"base": "Si", "second": "H", "second_percent": 47, "third": null, "third_percent": 0, "fourth": null, "fourth_percent": 0, "packing": 87}, "nominal_atomic_percent": {"H": 47.0, "Si": 53.0}, "method": "One cell of this glass, which learned potentials quenched from the melt and DFT then relaxed. One cell's values scatter about the glass's. Springs hindered gas molecules from forming while it was hot, and where there is Si they also hinder any O from bonding to C or H. The density is an input. So fast a quench leaves far more dangling bonds than a real film has, and the composition may really crystallise or unmix. VASP then calculated the cells in r²SCAN+rVV10 at one k-point, without spin. A cell counts as relaxed if no force is over 0.15 eV/Å. A learned potential proposes how the ions follow a strain or a field, and directions in which it slides are pinned. That can leave one cell's modulus a fifth too high. The moduli are Voigt's averages, an upper bound. Neighbours are counted within 0.4 Å of the sum of their covalent radii but not across four-membered rings, and their means are over the atoms other than hydrogen. The mean bond length averages each kind of bond's median, and leaves out bonds to hydrogen. The formation energy is from the elements' crystals and molecules, whose runs had their own cutoff and k-meshes, with no correction. The electrons' responses are plain r²SCAN's. The spectrum is of independent electrons on a finer mesh, with the empty bands raised by HSE06's shift. The index is at 633 nm, from ε∞ in a finite field, with that spectrum's dispersion. A defect's absorption can pull a cell's index below √ε∞.", "check_against_measurements": {"summary": "Against measurements on deposited films, at their measured densities, this method's mean error, and its root-mean-square error in a change, were: Young's modulus 15% high and 31% (9 cases, and 4 with no value); index 31% high and 76% (10 cases, and 7 with no value); dielectric constant κ 4% low and 23% (13 cases, and 1 with no value). Over amorphous materials of all sorts, they were 1% high and 2% for 50 bond lengths, and 1% high and 13% for 53 coordination numbers. The index did no better than predicting no change. No formation energy or thermal conductivity was compared.", "properties": {"Young's modulus": {"bar": "missed, with an error in a change of 31%, against a bar of 22% and 143% for predicting no change", "least_change_taken_as_resolved": "37%"}, "dielectric constant κ": {"bar": "missed, with an error in a change of 23%, against a bar of 15% and 40% for predicting no change", "least_change_taken_as_resolved": "27%"}, "mean bond length": {"bar": "missed, with an error in a change of 2.7% among films, against a bar of 2% and 22% for predicting no change", "least_change_taken_as_resolved": "4%"}, "mean coordination number": {"bar": "missed, with an error in a change of 13% (15% among films), against a bar of 10% and 69% for predicting no change", "least_change_taken_as_resolved": "17%"}}, "failed": {"refractive index": "an error in a change of 76%, against a bar of 3.5% and 18% for predicting no change"}}, "atoms_in_the_cell": {"H": 70, "Si": 79}, "density_g_per_cm3": 1.778, "youngs_modulus_gpa": 48.003, "mean_coordination": 3.987, "mean_bond_length_angstrom": 2.338, "formation_energy_ev_per_atom": 0.16, "pressure_gpa": 1.501, "static_dielectric_constant": 8.408, "refractive_index": 2.937, "bulk_modulus_gpa": 34.95, "shear_modulus_gpa": 18.883, "electronic_dielectric_constant": 7.062, "hse06_gap_between_levels_at_gamma_ev": 1.742, "failures": [], "structure_from_the_learned_potential": {"cubic_cell_side_angstrom": 12.883, "positions_angstrom": {"H": [[3.449, 9.543, 1.35], [6.231, 10.012, 0.146], [12.843, 9.106, 4.795], [0.97, 2.868, 10.633], [4.156, 10.416, 3.952], [8.31, 9.734, 3.077], [6.286, 9.728, 9.935], [10.907, 9.179, 5.875], [9.318, 11.222, 1.376], [3.089, 4.483, 10.417], [10.522, 10.106, 7.931], [3.161, 2.657, 11.95], [1.39, 8.198, 8.628], [7.23, 11.47, 6.161], [0.022, 11.353, 4.619], [2.24, 9.307, 3.372], [11.851, 10.545, 11.807], [1.497, 5.789, 9.069], [11.064, 10.393, 3.482], [3.055, 7.859, 7.317], [10.989, 7.028, 6.776], [6.31, 3.26, 6.992], [5.03, 5.908, 10.536], [5.118, 11.622, 9.012], [3.563, 1.103, 5.562], [6.378, 1.218, 0.717], [5.409, 6.827, 12.727], [1.365, 2.52, 8.082], [0.426, 0.776, 6.74], [6.016, 7.819, 1.607], [2.193, 4.261, 6.518], [8.034, 6.091, 11.788], [0.52, 12.1, 12.291], [10.432, 4.714, 6.638], [6.971, 11.411, 2.018], [1.065, 1.424, 12.476], [4.759, 4.194, 8.583], [9.585, 3.192, 1.66], [3.408, 11.687, 2.378], [7.756, 8.779, 11.543], [10.25, 1.643, 11.957], [1.223, 0.169, 4.528], [8.778, 0.387, 2.521], [4.288, 0.833, 11.54], [0.951, 6.649, 11.962], [6.427, 4.865, 12.405], [8.612, 8.826, 0.844], [2.007, 8.059, 5.374], [2.446, 11.141, 12.135], [3.294, 8.403, 9.414], [5.477, 10.474, 7.15], [10.843, 8.133, 3.908], [7.659, 11.419, 8.146], [0.208, 8.446, 10.591], [0.774, 2.337, 5.184], [4.96, 7.062, 8.441], [11.558, 7.652, 12.101], [5.492, 1.137, 2.34], [8.448, 10.698, 11.401], [5.222, 12.68, 7.071], [6.465, 11.996, 11.704], [4.082, 3.873, 1.619], [9.018, 1.902, 6.899], [9.888, 8.208, 11.066], [6.047, 1.055, 10.291], [3.88, 2.163, 9.589], [5.21, 12.072, 0.838], [3.155, 0.526, 0.743], [4.472, 2.027, 7.255], [12.262, 11.646, 7.134]], "Si": [[2.435, 12.622, 1.774], [1.827, 5.274, 3.594], [3.444, 2.131, 4.491], [12.592, 0.207, 9.79], [10.135, 3.556, 10.287], [10.86, 3.0, 4.015], [3.16, 4.74, 0.808], [0.15, 5.408, 8.555], [5.77, 9.258, 6.357], [6.936, 1.385, 5.181], [6.169, 3.693, 11.532], [4.465, 7.49, 7.103], [1.173, 8.098, 11.684], [2.341, 8.773, 1.991], [3.663, 11.772, 9.303], [9.871, 0.811, 7.459], [7.836, 12.156, 4.99], [0.928, 9.451, 7.973], [12.625, 2.144, 2.509], [7.814, 3.525, 9.843], [5.528, 2.098, 3.473], [7.026, 3.914, 3.18], [9.586, 12.684, 1.412], [8.333, 6.759, 5.187], [12.55, 3.218, 5.634], [7.209, 10.71, 3.292], [11.665, 7.71, 0.693], [6.921, 1.429, 9.144], [3.18, 6.645, 2.239], [5.529, 11.231, 12.554], [5.288, 7.517, 2.873], [7.267, 2.096, 12.805], [10.07, 12.186, 5.652], [8.168, 7.483, 8.741], [9.093, 0.758, 12.262], [9.796, 7.165, 3.476], [11.653, 9.501, 8.986], [8.369, 12.543, 8.821], [5.144, 7.167, 11.315], [5.747, 4.528, 7.522], [0.512, 9.266, 0.731], [4.814, 5.618, 5.768], [5.694, 1.207, 7.174], [6.412, 5.955, 4.132], [10.274, 7.721, 9.717], [9.85, 10.012, 6.483], [2.401, 11.162, 7.444], [3.429, 0.951, 10.331], [8.976, 4.796, 6.313], [9.208, 11.834, 10.829], [12.71, 5.362, 4.722], [11.623, 11.693, 3.965], [3.628, 10.693, 11.351], [11.415, 11.214, 10.552], [0.033, 3.177, 7.919], [1.246, 1.448, 11.004], [1.623, 1.119, 3.457], [1.052, 4.058, 1.699], [11.267, 1.926, 8.99], [12.414, 6.615, 6.627], [3.817, 3.938, 11.584], [7.778, 5.224, 8.269], [0.52, 12.479, 7.646], [0.687, 8.461, 5.908], [5.356, 9.552, 4.084], [8.559, 3.043, 4.771], [12.146, 5.416, 1.142], [11.815, 0.005, 1.955], [6.86, 8.441, 10.419], [8.938, 5.702, 0.023], [10.928, 4.762, 12.132], [3.026, 4.264, 5.28], [9.403, 7.639, 1.263], [8.275, 3.77, 1.219], [0.533, 11.634, 0.807], [3.306, 8.471, 10.893], [7.984, 8.555, 6.667], [11.262, 5.649, 10.018], [10.997, 5.203, 3.168]]}}, "structure_relaxed_by_dft": {"cubic_cell_side_angstrom": 12.883, "positions_angstrom": {"H": [[3.474, 9.507, 1.259], [6.235, 9.979, 0.114], [12.848, 9.081, 4.7], [0.943, 2.902, 10.645], [4.137, 10.426, 4.009], [8.308, 9.637, 3.217], [6.262, 9.723, 9.879], [10.971, 9.155, 5.9], [9.299, 11.252, 1.391], [3.084, 4.514, 10.465], [10.448, 10.18, 7.975], [3.152, 2.656, 12.003], [1.422, 8.266, 8.563], [7.233, 11.461, 6.178], [0.034, 11.346, 4.612], [2.279, 9.339, 3.327], [11.915, 10.514, 11.725], [1.462, 5.874, 9.052], [11.027, 10.437, 3.469], [3.056, 7.834, 7.282], [10.923, 7.035, 6.765], [6.318, 3.235, 6.926], [5.03, 5.9, 10.554], [5.115, 11.671, 9.065], [3.604, 1.141, 5.572], [6.431, 1.188, 0.771], [5.389, 6.875, 12.748], [1.369, 2.554, 8.103], [0.387, 0.804, 6.743], [5.96, 7.885, 1.604], [2.209, 4.295, 6.558], [8.115, 6.066, 11.709], [0.488, 12.103, 12.28], [10.448, 4.679, 6.672], [7.011, 11.3, 2.019], [0.987, 1.434, 12.499], [4.763, 4.188, 8.547], [9.616, 3.161, 1.654], [3.398, 11.627, 2.333], [7.739, 8.791, 11.534], [10.276, 1.646, 11.956], [1.275, 0.159, 4.571], [8.772, 0.453, 2.523], [4.263, 0.845, 11.59], [0.928, 6.658, 11.922], [6.436, 4.892, 12.428], [8.58, 8.802, 0.825], [1.987, 7.984, 5.344], [2.455, 11.134, 12.176], [3.29, 8.421, 9.391], [5.509, 10.464, 7.212], [10.844, 8.12, 3.886], [7.698, 11.379, 8.134], [0.199, 8.493, 10.548], [0.805, 2.317, 5.215], [4.965, 7.016, 8.475], [11.566, 7.608, 12.088], [5.464, 1.141, 2.345], [8.485, 10.676, 11.425], [5.176, 12.631, 7.039], [6.476, 11.99, 11.686], [4.164, 3.881, 1.677], [8.948, 1.867, 6.904], [9.905, 8.333, 11.077], [6.008, 1.041, 10.299], [3.851, 2.19, 9.621], [5.227, 12.039, 0.851], [3.123, 0.523, 0.728], [4.45, 2.005, 7.281], [12.264, 11.652, 7.166]], "Si": [[2.429, 12.601, 1.771], [1.802, 5.309, 3.618], [3.452, 2.166, 4.499], [12.602, 0.231, 9.767], [10.111, 3.568, 10.291], [10.863, 2.987, 4.044], [3.208, 4.721, 0.867], [0.125, 5.457, 8.529], [5.784, 9.25, 6.401], [6.921, 1.37, 5.19], [6.151, 3.707, 11.576], [4.481, 7.471, 7.136], [1.149, 8.112, 11.652], [2.36, 8.78, 1.951], [3.645, 11.817, 9.321], [9.851, 0.814, 7.469], [7.835, 12.141, 4.998], [0.956, 9.505, 7.877], [12.674, 2.144, 2.542], [7.777, 3.478, 9.865], [5.534, 2.114, 3.468], [7.045, 3.922, 3.145], [9.572, 12.717, 1.418], [8.353, 6.726, 5.2], [12.575, 3.211, 5.627], [7.216, 10.652, 3.331], [11.651, 7.69, 0.691], [6.886, 1.376, 9.143], [3.169, 6.645, 2.252], [5.539, 11.215, 12.543], [5.274, 7.53, 2.884], [7.252, 2.081, 12.806], [10.078, 12.185, 5.665], [8.169, 7.465, 8.761], [9.102, 0.773, 12.245], [9.8, 7.134, 3.464], [11.671, 9.495, 8.917], [8.368, 12.515, 8.835], [5.125, 7.172, 11.321], [5.765, 4.499, 7.486], [0.492, 9.26, 0.723], [4.826, 5.628, 5.758], [5.66, 1.158, 7.167], [6.426, 5.961, 4.116], [10.265, 7.775, 9.741], [9.895, 9.984, 6.489], [2.459, 11.228, 7.39], [3.409, 0.976, 10.372], [8.993, 4.763, 6.335], [9.234, 11.814, 10.841], [12.676, 5.363, 4.718], [11.634, 11.717, 3.967], [3.616, 10.706, 11.347], [11.438, 11.217, 10.499], [0.038, 3.213, 7.913], [1.223, 1.481, 11.03], [1.658, 1.099, 3.483], [1.082, 4.069, 1.732], [11.262, 1.951, 8.971], [12.355, 6.647, 6.6], [3.801, 3.942, 11.63], [7.788, 5.192, 8.288], [0.534, 12.504, 7.64], [0.671, 8.465, 5.85], [5.328, 9.546, 4.131], [8.534, 3.033, 4.768], [12.175, 5.407, 1.145], [11.805, 0.036, 1.95], [6.835, 8.448, 10.411], [8.986, 5.666, 12.855], [11.016, 4.762, 12.093], [3.013, 4.292, 5.296], [9.379, 7.617, 1.248], [8.313, 3.749, 1.183], [0.507, 11.632, 0.799], [3.292, 8.479, 10.874], [8.004, 8.532, 6.676], [11.233, 5.688, 10.0], [10.985, 5.163, 3.146]]}}, "run_times": ["melt and quenches on learned NEPs in LAMMPS, and an anneal on PET-MAD-S 1.6, 6 runs (149 atoms): 4,325 to 11,010 s each on 4 vCPUs (AMD EPYC, Intel Xeon).", "r²SCAN+rVV10 relaxation in VASP, 6 runs (149 atoms): 244 to 757 s each on 16 vCPUs (AMD EPYC, Intel Xeon).", "r²SCAN response to a field in VASP, 4 runs (149 atoms): 1,139 to 1,636 s each on 16 vCPUs (AMD EPYC).", "r²SCAN+rVV10 force constants in VASP, 4 runs (149 atoms): 489 to 907 s each on 16 vCPUs (AMD EPYC).", "r²SCAN+rVV10 elastic constants in VASP, 6 runs (149 atoms): 583 to 928 s each on 16 vCPUs (AMD EPYC, Intel Xeon).", "HSE06 levels in VASP, 4 runs (149 atoms): 64 to 101 s each on 16 vCPUs (AMD EPYC, Intel Xeon).", "r²SCAN optical spectrum in VASP, 4 runs (149 atoms): 318 to 424 s each on 16 vCPUs (AMD EPYC, Intel Xeon)."]}